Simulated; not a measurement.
{"formula": "Tl2ThTeO6", "space_group": "Fm-3m", "property": "relaxed structure and formation energy", "method": {"name": "r²SCAN", "program": "our DFT code", "known_error": "On oxides and halides in our tests, it missed measured formation enthalpies by 0.07 eV per atom and volumes by 1% on average. Its competing phases and elements may have used any of our builds. Put on one zero, their energies agreed within 0.13 meV per atom in nine of ten, but about one magnetic run in fifty ended in another state."}, "notes": ["A learned potential took the relaxation's first steps, and DFT finished it. No distortion of lower symmetry was looked for, except any that an order of spins or orbitals brings, so the crystal may be unstable against one.", "The values with spin–orbit coupling rest on a further run, with no atom moved. All the others leave it out. In our tests on ThN and ThTe, the coupling raised the formation energy by 0.01 eV per atom in our DFT code, but by 0.06 and 0.03 in VASP.", "The hull is built from a list of measured and predicted phases of these elements, in the same method. Most of those were relaxed by a learned potential and then loosely by DFT, which in a few left the potential's cell as it was.", "In our tests the cohesive energies of Th to Cm missed by up to 1 eV per atom.", "Without spin–orbit coupling, which lowers free atoms of Tl, Pb, Bi and Po, the cohesive energy is too high.", "The formation energy is relative to hcp Tl, fcc Th, trigonal Te and O₂ molecules.", "Our list of phases has no other structure of this formula, so none was compared.", "Thorium has no stable isotope, so this crystal is radioactive.", "The gap in r²SCAN is typically 20 to 30% too narrow, by our tests."], "structure": {"cell": {"a": 8.509}, "sites": [["Tl", "8c", 0.25, 0.25, 0.25], ["Th", "4a", 0, 0, 0], ["Te", "4b", 0.5, 0.5, 0.5], ["O", "24e", 0.2719, 0, 0]], "relaxed_in": "r²SCAN", "before_relaxation": {"source": "a calculated one from the Alexandria database", "space_group": "Fm-3m", "cell": {"a": 8.583}, "sites": [["Tl", "8c", 0.25, 0.25, 0.25], ["Th", "4a", 0, 0, 0], ["Te", "4b", 0.5, 0.5, 0.5], ["O", "24e", 0.2705, 0, 0]]}}, "values": {"formation_energy_eV_per_atom": -1.933, "energy_above_hull_meV_per_atom": 31, "cohesive_energy_eV_per_atom": 4.88, "band_gap_eV": 2.72, "gap_is_direct": true, "least_direct_gap_eV": 2.72, "density_g_per_cm3": 9.32, "volume_Å3_per_atom": 15.4, "magnetic_order": "none", "formation_energy_with_spin_orbit_eV_per_atom": -1.892, "band_gap_with_spin_orbit_eV": 2.69, "least_direct_gap_with_spin_orbit_eV": 2.69, "dimensions_of_bonding": 3, "is_polar": false, "nearest_neighbours_Å": {"Te–O": 1.94, "Th–O": 2.31, "Tl–O": 3.01}, "neighbours": {"Tl": "12 O at 3.01 Å [TlO₁₂ cuboctahedron]", "Th": "6 O at 2.31 Å [ThO₆ octahedron]", "Te": "6 O at 1.94 Å [TeO₆ octahedron]", "O": "1 Te at 1.94 Å, 1 Th at 2.31 Å and 4 Tl at 3.01 Å"}, "shortest_distances_of_other_pairs_Å": {"Tl–Th": 3.68}, "lowest_mixture_of_other_formulas": [{"formula": "Tl2TeO4", "space_group": "C2/c", "share_of_atoms": 0.7, "formation_energy_eV_per_atom": -1.008, "structure_is_from": "our own calculations"}, {"formula": "ThO2", "space_group": "Fm-3m", "share_of_atoms": 0.3, "formation_energy_eV_per_atom": -4.194, "structure_is_from": "the Materials Project"}], "energy_above_that_mixture_meV_per_atom": 31}, "notes_on_the_results": {"notes": ["Through its 12 O, Tl shares faces with 6 Tl, 4 Th and 4 Te, and corners with 12 Tl. Through its 6 O, Th shares faces with 8 Tl, and corners with 6 Te. Through its 6 O, Te shares faces with 8 Tl, and corners with 6 Th.", "No moments survive from a start with parallel spins.", "The band gap is direct, at X."]}, "run_times": {"relaxation_and_ground_state": ["The learned potential PET-MAD, first guess at the structure, which DFT may not use (10 atoms): 14 s on 4 vCPUs (AMD EPYC).", "Our DFT code, r²SCAN single point, 3 runs (10 atoms): from 7 s (4×4×4 k-mesh) to 10 s (6×6×6 k-mesh) on 4 vCPUs (Intel Xeon), summing to 27 s.", "Our DFT code, r²SCAN relaxation (10 atoms, 4×4×4 k-mesh, 5 steps): 13 s on 4 vCPUs (Intel Xeon).", "Our DFT code, r²SCAN single point with band energies, 2 runs (10 atoms, 4×4×4 k-mesh): 10 s (bands at 16 k-points) and 12 s (bands at 32 k-points) on 4 vCPUs (Intel Xeon).", "Our DFT code, r²SCAN+SOC single point with band energies (10 atoms, 4×4×4 k-mesh, bands at 6 k-points): 14 s on 4 vCPUs (Intel Xeon).", "Together these used 6.0 vCPU-minutes."]}}